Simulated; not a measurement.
{"property": "XPS core-level shifts at a defect", "host": "hexagonal La₂O₃", "formula": "La2O3", "space_group": "P-3m1", "defect": "Zr on a site of La next to an interstitial H", "symbol": "Zr_La–H_i(-2)", "charge": -2, "series": ["Core-level shifts of Zr in hexagonal La₂O₃", "Core-level shifts of the host's atoms around a guest on a site of La next to an interstitial H in hexagonal La₂O₃"], "method": "Every value is calculated by DFT, and not measured, in the plane-wave PAW program VASP 6.6.1. The cell has 120 sites, on a lattice from r²SCAN in our DFT code, with one mean-value k-point, a cutoff of 410 eV and the PAW files H, La, O and Zr_sv. The start is the lowest state of this charge in an earlier search of many sites, shapes and spins, in r²SCAN and HSE06. Its relaxation is in the meta-GGA r²SCAN, as a closed shell. That state's bonds, charges and core levels are used to choose at most three atoms, within 5.5 Å of the defect. On that structure, r²SCAN, the screened hybrid HSE06 and the GGA PBEsol give each one's binding energy as the difference of two total energies (ΔSCF), without and with a whole core hole. Its electron leaves the cell, the valence electrons relax, and the atoms and the other core electrons are held. The hole has no spin, and there is no spin–orbit coupling. Such an energy holds a constant of the PAW file, so only its shift is given, from a reference in the same supercell. Our own code aligns each cell with the perfect one by its far atoms' core levels, and takes out the potential of a charged defect's images, as Kumagai and Oba's point charges (Phys. Rev. B 89, 195205) in the crystal's calculated static permittivity. Bader charges are from critic2, with the smooth valence density summed in the whole density's basins, so they can differ from all-electron ones. The warm-ups start from neutral atoms' density, which in a charged cell draws a harmless warning from VASP's mixer (BRMIX).", "definitions": "A positive shift is to a higher binding energy. It's that between two peaks of one sample, with one Fermi level, in the limit of few defects. A defect that moves the Fermi level also moves all the peaks together, which isn't counted. A charged defect's own potential is counted, with no screening by free carriers or by a nearby defect of the other sign. The initial-state part is from the Kohn–Sham core level in the ground state, and the screening part is the rest, which is negative where the electrons screen the hole better than at the reference. The final state is the one that an SCF with a closed shell reached, and there are no satellites, widths or intensities. Few atoms lie beside a dilute defect, so a shift doesn't show that its peak could be seen. A small v is a vacancy.", "lab_check": "This method missed its lab check, whose mark was a mean miss of 25%. On 36 shifts of a host's atom with one or two known bonds changed, r²SCAN's mean miss was 0.63 eV, or 56% of the measured shifts' mean size (59% in HSE06 and 52% in PBEsol). Of the 34 that were measured at 0.3 eV or more, it gave 33 the right sign and 1 almost no shift, but it gave the smaller shift of Si–H in silicon the wrong sign. All are lines of O, C, Si, Ge or As, so no metal's line was checked, and none was measured at a lone defect in a bulk crystal. They are of the same bond at a surface, at an interface or in a film, where its strain, screening and charge differ. Our shift was too large in 13 of the 14 where our defect was charged (mostly O–H), and too small in 15 of the 22 where it was neutral. On 6 shifts between two forms of a guest, mostly in heavily doped or implanted samples, r²SCAN's mean miss was 2.55 eV (89%), with every sign right. Most of that miss is from two shifts in SiO₂ between forms of opposite charge, which it made about 2.5 times too large.", "known_error": "In our tests in r²SCAN, a cell about twice as large moved 35 shifts at 16 charged defects by a mean 0.02 eV (1.5% of their mean size) and at most 0.08, and 12 shifts at 6 neutral ones by a mean 0.04 eV (6%) and at most 0.15, at a deep defect in silicon. A cutoff of 600 eV with harder PAW files for the light elements moved 20 shifts by a mean 0.01 eV (0.7%). Like atoms' core levels in the perfect cells differ by up to 0.04 eV, and mostly by under 0.01, so a shift of under 0.1 eV means little. Searching 61 defects again, with three times the random moves, found a lower state at 7 of their 183 stable charges (4%).", "notes": ["A list of an atom's neighbours stops at twelve or fourteen, and may skip mere contacts, so more atoms can lie within its range of lengths.", "H has no core level."], "lines": [{"line": "Zr 3d", "atom": "Zr1", "which": "the defect's own Zr", "neighbours_in_r²SCAN": "5 O at 2.06 to 2.22 Å", "Bader_charge_in_r²SCAN_e": 1.99, "against": "the line of Zr_La(+1) in the same crystal", "shift_eV": {"r²SCAN": -1.92, "HSE06": -2.23, "PBEsol": -1.63}, "agreement_between_methods": "The three methods agree on the sign. They span 0.60 eV, or 31% of their mean size.", "parts_in_r²SCAN_eV": {"initial_state": -1.12, "screening": -0.8}, "alignment_and_images_included_in_r²SCAN_eV": -0.27, "reference_sites_in_r²SCAN": [{"neighbours": "6 O at 2.06 to 2.24 Å", "Bader_charge_e": 2.58}]}, {"line": "O 1s", "atom": "O5", "which": "the O whose bonds the defect changes most, or one of several such, which is on or near a site of its own, 2.1 Å from the nearest part of the defect", "neighbours_in_r²SCAN": "1 Zr at 2.13 Å and 4 La at 2.73 to 2.75 Å", "Bader_charge_in_r²SCAN_e": -1.43, "against": "the line of O on the same kind of site in the perfect crystal", "shift_eV": {"r²SCAN": 0.3, "HSE06": 0.29, "PBEsol": 0.3}, "shift_from_the_mean_line_of_all_its_sites_eV": {"r²SCAN": 0.04, "HSE06": 0.02, "PBEsol": 0.04}, "agreement_between_methods": "The three methods agree on the sign. They span 0.01 eV, or 3% of their mean size.", "parts_in_r²SCAN_eV": {"initial_state": 0.25, "screening": 0.05}, "alignment_and_images_included_in_r²SCAN_eV": -0.21, "reference_sites_in_r²SCAN": [{"is_this_atom's": true, "share": 0.33, "neighbours": "6 La at 2.73 Å", "Bader_charge_e": -1.44, "shift_from_the_mean_eV": -0.26}, {"share": 0.67, "neighbours": "4 La at 2.37 to 2.45 Å", "Bader_charge_e": -1.36, "shift_from_the_mean_eV": 0.13}]}, {"line": "O 1s", "atom": "O18", "which": "of the O at and around the defect, the one with the largest initial-state shift, which is on or near a site of its own, 3.4 Å from the nearest part of the defect", "neighbours_in_r²SCAN": "5 La at 2.47 to 2.80 Å", "Bader_charge_in_r²SCAN_e": -1.43, "against": "the line of O on the same kind of site in the perfect crystal", "shift_eV": {"r²SCAN": -0.39, "HSE06": -0.43, "PBEsol": -0.38}, "shift_from_the_mean_line_of_all_its_sites_eV": {"r²SCAN": -0.65, "HSE06": -0.69, "PBEsol": -0.63}, "agreement_between_methods": "The three methods agree on the sign. They span 0.05 eV, or 12% of their mean size.", "parts_in_r²SCAN_eV": {"initial_state": -0.37, "screening": -0.02}, "alignment_and_images_included_in_r²SCAN_eV": -0.21, "reference_sites_in_r²SCAN": [{"is_this_atom's": true, "share": 0.33, "neighbours": "6 La at 2.73 Å", "Bader_charge_e": -1.44, "shift_from_the_mean_eV": -0.26}, {"share": 0.67, "neighbours": "4 La at 2.37 to 2.45 Å", "Bader_charge_e": -1.36, "shift_from_the_mean_eV": 0.13}]}], "structure_in_r²SCAN": {"shape": "One Zr lies 0.52 Å from a 7-fold site of La, with 5 O at 2.06 to 2.22 Å. One H lies between the sites, with 6 O at 2.53 to 2.75 Å and 6 La at 2.55 to 2.80 Å. Those two atoms are 4.82 Å apart.", "largest_force_eV_per_Å": 0.02, "triplet_above_the_closed_shell_at_this_structure_and_k_point_eV": 0.75, "nearest_and_most_shifted_atoms": {"columns": "atom, x, y and z (Å from the defect's middle), Bader charge (e), and initial-state shift (eV; La 3d, O 1s and Zr 3d) from its own site in the perfect crystal, or for one of the defect's own atoms from its reference", "rows": ["Zr1 -2.043 -1.168 0.531 +1.99 -1.12", "H2 2.043 1.168 -0.531 -0.62 –", "O3 -3.509 0.258 0.247 -1.38 +0.13", "O4 -1.544 -3.151 0.223 -1.38 +0.14", "O5 -3.273 -1.887 2.111 -1.43 +0.25", "O6 -0.138 -0.100 0.388 -1.38 -0.12", "O7 -1.656 -0.922 -1.637 -1.38 -0.10", "O8 2.190 -1.140 -1.558 -1.36 -0.17", "O9 0.120 2.423 -1.615 -1.36 -0.16", "La10 0.204 2.268 0.842 +2.07 +0.00", "O11 2.132 3.592 0.299 -1.36 -0.18", "La12 2.088 -0.987 0.869 +2.07 -0.01", "La13 0.323 0.139 -2.149 +2.05 -0.25", "O14 4.192 0.034 0.324 -1.36 -0.19", "La15 4.051 2.329 0.890 +2.07 -0.14", "O16 4.271 2.442 -1.513 -1.37 -0.12", "O17 -1.746 1.531 2.549 -1.43 -0.37", "O18 0.435 -2.306 2.563 -1.43 -0.37", "La19 -3.667 2.491 0.914 +2.08 -0.33", "La20 0.293 -4.423 0.907 +2.08 -0.33", "La21 2.197 -3.345 -2.212 +2.07 -0.32", "La22 -1.780 3.569 -2.230 +2.07 -0.29", "La23 2.205 5.814 0.933 +2.07 -0.26", "La24 6.171 -0.987 0.932 +2.07 -0.27"]}, "references": {"Zr_La(+1)": "One Zr lies on a 7-fold site of La, with 6 O at 2.06 to 2.24 Å."}, "primitive_cell_Å": ["3.9352 0.0000 0.0000", "-1.9676 3.4080 0.0000", "0.0000 0.0000 6.1270"], "supercell_matrix": [[2, 4, 0], [2, -2, 0], [-1, -2, -2]], "nearest_image_Å": 13.6}, "run_times": ["r²SCAN relaxation in VASP, with core levels and a triplet's single point, 2 runs (120 to 121 atoms): 4,848 to 4,998 s each on 16 vCPUs (AMD EPYC).", "r²SCAN relaxation of the perfect cell in VASP, with core levels (120 atoms): 1,021 s on 16 vCPUs (AMD EPYC).", "r²SCAN single point in VASP, and its Bader charges in critic2, 3 runs (120 to 121 atoms): 481 to 2,693 s each on 16 vCPUs (AMD EPYC).", "r²SCAN single points without a core hole and with each, in VASP, from a semilocal warm-up, 3 runs (120 to 121 atoms): 2,306 to 3,033 s each on 16 vCPUs (AMD EPYC, Intel Xeon).", "HSE06 single point without a core hole, in VASP, from a semilocal warm-up, 3 runs (120 to 121 atoms): 1,283 to 1,659 s each on 16 vCPUs (AMD EPYC, Intel Xeon).", "HSE06 single point with a core hole, in VASP, from a semilocal warm-up, 6 runs (120 to 121 atoms): 1,027 to 1,870 s each on 16 vCPUs (AMD EPYC, Intel Xeon).", "PBEsol single points without a core hole and with each, in VASP, from a semilocal warm-up, 3 runs (120 to 121 atoms): 351 to 1,007 s each on 16 vCPUs (AMD EPYC).", "PBEsol single point without a core hole, in VASP, from a semilocal warm-up (120 atoms): 292 s on 16 vCPUs (AMD EPYC)."]}